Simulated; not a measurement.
{"subject": "Diffusion of one Cu adatom on Cu(111) with Zr in a quarter of its top layer", "series": ["Adatoms on Cu(111) with Zr in a quarter of its top layer, in which the adatom changes", "Cu adatoms on Cu(111), with a solute in a quarter of its top layer, in which the solute changes"], "substrate": "The cell has Cu₆₀Zr₄ and one adatom, in 10.07 × 10.07 Å at 60°, and is 21.7 Å high. It was cut from the fcc crystal (a = 3.561 Å in r²SCAN+rVV10), with close-packed rows along x, and its lowest 32 atoms are held. The added element's arrangement is a chosen model, p(2×2), and wasn't compared with others, such as mixed, clustered or misfitted ones. The clean slab was relaxed in each semilocal method, also from one random shake, which found nothing lower by over 0.02 eV. No other reconstruction was tried, whatever the real face does.", "method": {"r²SCAN+rVV10": "Plane-wave PAW in the DFT code, with a cutoff of 450 eV (the middle of a smooth one), 3 × 3 k-points centred on Γ, Gaussian smearing of 0.15 eV extrapolated to zero, and a dipole correction. Sites and saddles were run without spin, unless a test of each found a lower magnetic state. Each site and saddle is converged to 0.03 eV/Å on DFT's own forces, and each saddle's DFT curvature along its path is negative or nearly zero, unless a doubt says otherwise. Forces had an SCF tolerance of 1e-6 eV an atom, which is looser than the default. Each energy had the default, and the program's search for lower electronic states.", "PBEsol": "Converged in the same way at its own lattice constant (+0.1%), with a cutoff of 420 eV. Its points began at r²SCAN+rVV10's, and it had no search of its own for other sites or paths.", "RPBE": "Converged in the same way at its own lattice constant (+3.2%), with a cutoff of 420 eV. Its points began at r²SCAN+rVV10's, and it had no search of its own for other sites or paths.", "search": "The learned potential PET-MAD-S v1.6.0, corrected to this case's 19 r²SCAN+rVV10 points, proposed the structures. From 10 unlike places it found 3 sites and traced 1 path between sites, and 5 exchanges with one surface atom, of which DFT followed the lowest if it came within about 0.6 eV of the hops. Every energy here is DFT's, but which sites a saddle joins, and the stability of each point in other directions, rest on that corrected potential.", "left_out": "The energies have no zero-point or thermal part, and no spin–orbit coupling. The cell is neutral, and the surface has no defects but those named."}, "known_errors": ["No measurement on a strained, capped, alloyed or partly covered metal was compared. Against 87 measured barriers on flat faces, mostly of metals, r²SCAN+rVV10's median error is 26% (0.08 eV), more often too high than too low, which misses our mark of 20%. Between cases that share an adatom or a substrate and differ by over 0.1 eV, it has the right order in 169 of 186 pairs, with a mean error of 47% of the mean difference. The measurements have errors too, and those of different laboratories sometimes differ severalfold. On the 67 that all three have, the median errors are 25% in r²SCAN+rVV10, 26% in PBEsol and 19% in RPBE.", "Against 26 measured adsorption energies of metal atoms, nearly all on metals, r²SCAN+rVV10's median error is 26% (0.53 eV; always guessing the measured median gives 15%), and it binds too strongly in 21. That misses our mark of 10%.", "A harder search from other starts, begun on another potential, was made for 24 random cases of this sort. It changed none of 31 barriers by over 0.03 eV, and 2 more had a value in only one of the searches. Rearranged structures are only met by chance, and it met one over 0.1 eV below the usual search's lowest in 1 of those cases. In one its lowest site was 1.6 eV (20%) higher.", "In 15 random cases on flat metals, two more layers with a finer k-mesh and more vacuum changed barriers by a mean of 0.01 eV (2% of their mean size) and at most 0.03 eV, and adsorption energies by a mean of 0.04 eV (1% or less of their mean size) and at most 0.14 eV. In 1 case the larger cell gave no barrier. In one more the two cells' lowest sites were unlike structures, 2.8 eV apart.", "In 11 random cases on flat metals, a wider cell changed barriers by a mean of 0.01 eV (3% of their mean size) and at most 0.07 eV, and adsorption energies by a mean of 0.04 eV (1% of their mean size) and at most 0.11 eV. In one more the two cells' lowest sites were unlike structures, 1.1 eV apart."], "meanings": "An adsorption energy is from the clean slab and the free atom, and is negative where the atom binds. A barrier for hopping is the highest saddle on the lowest route that was found from the adatom's lowest site to a copy of it, less that site's energy. A structure counts as rearranged, and not as a site, if an atom of the slab has left its place, or if the adatom lies over 2 Å below where it would touch the slab from above (by covalent radii). In an exchange the adatom takes a surface atom's place, and that atom becomes the adatom. Its barrier also counts from the lowest site.", "energies_eV": {"barrier for hopping, in the easiest direction": {"r²SCAN+rVV10": 0.728, "PBEsol": 0.669, "RPBE": 0.521}, "barrier for exchange with a surface atom": {"r²SCAN+rVV10": 0.775, "PBEsol": 0.728, "RPBE": 0.514}, "adsorption energy": {"r²SCAN+rVV10": -3.653, "PBEsol": -3.561, "RPBE": -2.66}}, "agreement_between_methods": ["The barrier for hopping spans 0.207 eV among these 3 methods, or 32% of their mean size.", "The adsorption energy spans 0.993 eV among these 3 methods, or 30% of their mean size.", "Of the easiest hop and exchange, the easiest hop is lower in r²SCAN+rVV10 and PBEsol, while the two lie within 0.02 eV in RPBE.", "They agree on the sign of each energy that more than one of them gives."], "rates_per_second": {"about": "At 25, 100, 250 and 400 °C, for crossing one copy of that saddle from the site that its barrier counts from, by transition-state theory with no tunnelling or recrossing. Every method takes r²SCAN+rVV10's prefactors, which treat the adatom alone, on a held slab, as a quantum harmonic oscillator. The prefactors haven't been checked against measurements, and an error of 0.1 eV in a barrier changes a rate 49-fold at 25 °C and 5.6-fold at 400 °C.", "hopping, in the easiest direction": {"prefactor": "5.5e12, 5.5e12, 5.4e12, 5.4e12 (from vibrations of 3.2, 3.2 and 5.4 THz at the site, and 1.9 and 5.3 THz across the saddle)", "r²SCAN+rVV10": "2.7e0, 8.0e2, 5.3e5, 1.9e7", "PBEsol": "2.7e1, 5.0e3, 1.9e6, 5.3e7", "RPBE": "8.6e3, 5.0e5, 5.2e7, 6.8e8", "fastest_over_slowest": "3.2e3, 6.2e2, 99, 35"}, "exchange with a surface atom": {"prefactor": "5.5e12, 5.5e12, 5.4e12, 5.4e12 (assumed to be that for hopping in the easiest direction, so these rates may be tenfold off or more)", "r²SCAN+rVV10": "4.4e-1, 1.9e2, 1.9e5, 8.5e6", "PBEsol": "2.7e0, 8.0e2, 5.3e5, 1.9e7", "RPBE": "1.1e4, 6.2e5, 6.1e7, 7.7e8", "fastest_over_slowest": "2.6e4, 3.4e3, 3.3e2, 90"}}, "routes_in_r²SCAN+rVV10": {"barrier for hopping, in the easiest direction": "Routes of this height span the whole plane. On the corrected potential one of them has 2 moves, of 2.9 and 2.9 Å, and advances by (-5.0, 0.0) Å.", "barrier for exchange with a surface atom": "On the corrected potential the Cu atom that is pushed out ends 2.9 Å from where the adatom was."}, "sites_and_saddles_in_r²SCAN+rVV10": {"lowest site": {"place": "an fcc hollow (above no atom of the second layer)", "nearest_neighbours_A": "3 Cu at 2.39, 1 Zr at 3.06, 2 Zr at 3.07", "height_over_the_clean_slab's_outermost_atom_A": 1.17, "most_displaced_atom_of_the_slab": "Zr, by 0.12 Å", "adatom's_Bader_charge_e": -0.44, "adatom's_Hirshfeld_moment_muB": 0.0, "change_in_the_work_function_eV": 0.1, "atoms_around_the_adatom_A": "Cu 0.00 0.00 0.00; Cu 1.34 -0.77 -1.82; Cu -1.34 -0.77 -1.82; Cu 0.00 1.55 -1.82; Zr -2.49 1.44 -1.05; Zr 2.50 1.44 -1.04; Zr 0.00 -2.88 -1.05; Cu -1.28 0.74 -3.76; Cu 0.00 -1.48 -3.76; Cu 1.28 0.74 -3.76"}, "saddle of the hop": {"energy_over_the_lowest_site_eV": 0.728, "place": "the site atop an atom", "nearest_neighbours_A": "1 Cu at 2.27, 1 Zr at 2.84, 1 Zr at 2.85", "height_over_the_clean_slab's_outermost_atom_A": 1.51, "most_displaced_atom_of_the_slab": "Cu, by 0.16 Å", "adatom's_Bader_charge_e": -0.4, "adatom's_Hirshfeld_moment_muB": 0.0, "change_in_the_work_function_eV": 0.19, "adatom's_rough_share_of_the_motion_along_the_path": 0.94, "atoms_around_the_adatom_A": "Cu 0.00 0.00 0.00; Cu -0.01 0.00 -2.27; Zr 1.25 -2.16 -1.36; Zr -1.25 2.17 -1.36; Cu -1.25 -2.18 -2.10; Cu -2.51 0.01 -2.10; Cu 2.53 -0.02 -2.11; Cu 1.24 2.20 -2.11"}, "saddle of the exchange": {"energy_over_the_lowest_site_eV": 0.775, "nearest_neighbours_A": "1 Cu at 2.31, 2 Cu at 2.33, 2 Zr at 2.55", "height_over_the_clean_slab's_outermost_atom_A": 0.2, "most_displaced_atom_of_the_slab": "Cu, by 2.31 Å, with its neighbours 1 Cu at 2.31, 2 Cu at 2.37, 1 Zr at 3.01, 2 Zr at 3.09 Å", "adatom's_Bader_charge_e": -0.41, "adatom's_Hirshfeld_moment_muB": 0.0, "change_in_the_work_function_eV": 0.23, "adatom's_rough_share_of_the_motion_along_the_path": 0.89, "atoms_around_the_adatom_A": "Cu 0.00 0.00 0.00; Cu 0.00 -2.11 0.94; Cu -1.36 1.68 -0.86; Cu 1.36 1.68 -0.86; Zr -2.46 -0.64 -0.21; Zr 2.46 -0.64 -0.21; Cu 0.00 0.84 -2.76; Cu -1.24 -1.29 -2.74; Cu -1.32 -2.87 -0.88; Cu 1.32 -2.87 -0.88; Cu 1.25 -1.29 -2.74; Zr 0.00 3.73 -0.15; Cu 2.53 0.84 -2.81; Cu -2.53 0.84 -2.82; Cu 3.81 1.57 -0.78; Cu -3.81 1.57 -0.78"}, "other site 1": {"energy_over_the_lowest_site_eV": 0.034, "place": "an hcp hollow (above an atom of the second layer)", "nearest_neighbours_A": "3 Cu at 2.38, 2 Zr at 3.06, 1 Zr at 3.07", "height_over_the_clean_slab's_outermost_atom_A": 1.19, "most_displaced_atom_of_the_slab": "Zr, by 0.14 Å", "adatom's_Bader_charge_e": -0.43, "adatom's_Hirshfeld_moment_muB": 0.0, "change_in_the_work_function_eV": 0.1, "atoms_around_the_adatom_A": "Cu 0.00 0.00 0.00; Cu 1.32 0.76 -1.83; Cu -1.32 0.76 -1.83; Cu 0.00 -1.52 -1.83; Zr 0.00 2.88 -1.05; Zr 2.49 -1.44 -1.05; Zr -2.49 -1.44 -1.05; Cu 0.00 0.00 -3.82"}}, "clean_surface": {"work_function_eV": {"r²SCAN+rVV10": 3.4, "PBEsol": 3.5, "RPBE": 3.42}, "top_layer's_d_band_centre_from_the_Fermi_level_eV": {"r²SCAN+rVV10": {"Cu": -3.36, "Zr": 0.28}}}, "free_atom": {"moment_muB": {"r²SCAN+rVV10": 1.0, "PBEsol": 1.0, "RPBE": 1.0}}, "run_times": ["r²SCAN+rVV10 relaxation of a bulk metal in the DFT code (1 atoms): 8 s on 8 vCPUs (AMD EPYC).", "r²SCAN+rVV10 relaxation of a clean slab (64 atoms): 324 s on 16 vCPUs (AMD EPYC).", "search for sites and paths on the learned potential PET-MAD-S v1.6.0 (65 atoms): 416 s on 8 vCPUs (AMD EPYC).", "r²SCAN+rVV10 single points that steer the search in the DFT code, 3 runs (65 atoms): 171 to 230 s each on 16 vCPUs (AMD EPYC, Intel Xeon).", "search for sites and paths on the learned potential PET-MAD-S v1.6.0, corrected to the DFT points so far, 2 runs (65 atoms): 595 to 893 s each on 8 vCPUs (AMD EPYC).", "r²SCAN+rVV10 points that settle a minimum, and its search for lower states, in the DFT code, 2 runs (65 atoms): 459 to 542 s each on 16 vCPUs (AMD EPYC, Intel Xeon).", "r²SCAN+rVV10 points that settle a saddle, and its search for lower states, in the DFT code, 2 runs (65 atoms): 814 to 1,018 s each on 16 vCPUs (AMD EPYC, Intel Xeon).", "r²SCAN+rVV10 single point of a clean slab, with the search for lower states, in the DFT code (64 atoms): 761 s on 16 vCPUs (AMD EPYC).", "r²SCAN+rVV10 states of a free atom in the DFT code (1 atoms): 31 s on 8 vCPUs (AMD EPYC).", "r²SCAN+rVV10 single points for the adatom's vibrations in the DFT code, 2 runs (65 atoms): 257 to 270 s each on 16 vCPUs (AMD EPYC).", "PBEsol relaxation of a bulk metal in the DFT code (1 atoms): 7 s on 8 vCPUs (AMD EPYC).", "PBEsol relaxation of a clean slab, 2 runs (64 atoms): 36 to 222 s each on 16 vCPUs (Intel Xeon).", "PBEsol single point of a clean slab, with the search for lower states, in the DFT code (64 atoms): 152 s on 16 vCPUs (AMD EPYC).", "PBEsol states of a free atom in the DFT code (1 atoms): 11 s on 8 vCPUs (AMD EPYC).", "PBEsol points that settle a minimum, and its search for lower states, in the DFT code, 2 runs (65 atoms): 329 to 330 s each on 16 vCPUs (Intel Xeon).", "PBEsol points that settle a saddle, and its search for lower states, in the DFT code, 2 runs (65 atoms): 184 to 330 s each on 16 vCPUs (AMD EPYC, Intel Xeon).", "RPBE relaxation of a bulk metal in the DFT code (1 atoms): 6 s on 8 vCPUs (AMD EPYC).", "RPBE relaxation of a clean slab, 2 runs (64 atoms): 30 to 284 s each on 16 vCPUs (AMD EPYC, Intel Xeon).", "RPBE single point of a clean slab, with the search for lower states, in the DFT code (64 atoms): 217 s on 16 vCPUs (AMD EPYC).", "RPBE states of a free atom in the DFT code (1 atoms): 11 s on 8 vCPUs (AMD EPYC).", "RPBE points that settle a minimum, and its search for lower states, in the DFT code, 2 runs (65 atoms): 198 to 382 s each on 16 vCPUs (Intel Xeon).", "RPBE points that settle a saddle, and its search for lower states, in the DFT code, 2 runs (65 atoms): 250 to 353 s each on 16 vCPUs (AMD EPYC, Intel Xeon)."]}